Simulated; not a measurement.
{"formula": "Rb2CaCuCl5", "space_group": "Cmc2_1", "property": "refractive index and optical absorption", "method": {"name": "r²SCAN+rVV10 by independent particles, moved to HSE06's gap, without excitons, local fields, phonons or spin–orbit coupling", "program": "dft", "known_error": "In our tests on 54 crystals with direct gaps over 1.2 eV, it missed the refractive index measured below the gap by 3% on average, while Abbe numbers were about a quarter too high, and absorption near the edge was often only half the measured."}, "notes": ["The onsets rest on HSE06's gap, which is too narrow in such halides, and leave out excitons, which lower a real edge and so take back part of that error. In our tests on five, that gap lay from 1.5 eV under the measured edge of absorption to 0.3 above it.", "The remaining notes are on the crystal's structure and ground state.", "r²SCAN binds monovalent Cu in halides too weakly against divalent Cu and the metal, by 0.3 to 0.5 eV for each Cu atom in our tests against measurement. So it makes the real CuCl, CuBr and CuI unstable, and halides with less Cu too stable.", "r²SCAN+rVV10 puts Cu's and Ag's filled d levels too high, so such a compound's gap is typically 1 to 2 eV too narrow, and can close."], "caution": "Some of these results are doubtful; see the notes after them.", "structure": {"cell": {"a": 4.09, "b": 18.155, "c": 13.254}, "sites": [["Rb", "4a", 0, 0.116, 0], ["Rb", "4a", 0, 0.1275, 0.3574], ["Ca", "4a", 0, 0.192, 0.6685], ["Cu", "4a", 0, 0.4534, 0.2573], ["Cl", "4a", 0, 0.0405, 0.6737], ["Cl", "4a", 0, 0.302, 0.031], ["Cl", "4a", 0, 0.3147, 0.3097], ["Cl", "4a", 0, 0.3387, 0.6772], ["Cl", "4a", 0, 0.5018, 0.4136]], "relaxed_in": "r²SCAN+rVV10", "starting_structure": "a calculated one from the Alexandria database"}, "values": {"refractive_index_at_long_wavelengths": 1.67, "electronic_permittivity": 2.78, "refractive_index_at_589_nm": 1.69, "refractive_index_at_589_nm_by_polarisation": {"along a": 1.71, "along b": 1.68, "along c": 1.68}, "birefringence_at_long_wavelengths": 0.03, "birefringence_at_589_nm": 0.036, "abbe_number": 42, "onset_of_direct_absorption_at_1_per_μm_eV": 4.18, "onset_above_band_gap_eV": 0.1, "onset_of_direct_absorption_at_10_per_μm_eV": 5.86, "direct_absorption_at_589_nm_per_μm": 0, "efficiency_of_an_ideal_solar_cell_0.5_μm_thick_by_direct_absorption_percent": 0.0}, "ground_state": {"method": "r²SCAN+rVV10", "program": "dft", "energy_above_hull_meV_per_atom": 24, "magnetic_order": "none"}, "notes_on_the_results": {"notes": ["Every transition is moved up by 1.40 eV, which makes the least direct gap 4.08 eV, as in HSE06. That is also its band gap.", "The transition across r²SCAN+rVV10's least direct gap, at Γ, is weak: its Kane energy 2|p|²/m is 0.14 eV, as a mean over polarisations (0.00 along a, 0.00 along b and 0.42 along c). The first transition at that point whose mean Kane energy is 1 eV or more lies 2.93 eV higher.", "Some polarisation reaches 1 per μm at 4.13 eV, and at 4.84 eV all of them do, a spread of 0.71 eV. By axis, it is first reached at 4.13 eV along a, 4.84 eV along b and 4.30 eV along c.", "Up to 11 eV, the mean ε₂, smoothed by 0.1 eV, has peaks of 0.34 at 4.9 eV, 0.77 at 6.0 eV and 4.3 at 10.6 eV.", "Spin–orbit coupling, which is left out, narrows the band gap by 0.06 eV, and may move the onsets by as much."]}, "run_times": {"this_property": ["HSE06 single point with band energies (18 atoms, 20 k-points, bands at 2 k-points): 36 s on 16 vCPUs (Intel Xeon).", "r²SCAN+rVV10 single point with independent-particle optics (18 atoms, 40 k-points, 20-point k-mesh for the optics, 180 bands, k·p interpolation between the k-points): 91 s on 4 vCPUs (Intel Xeon).", "r²SCAN+rVV10 single point with independent-particle optics (18 atoms, 40 k-points, 1 k-point for the optics, 48 empty bands): 69 s on 4 vCPUs (Intel Xeon).", "Together these used 20 vCPU-minutes."]}}